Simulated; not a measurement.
{"formula": "ScNiGa", "space_group": "C2/m", "property": "relaxed structure and formation energy", "method": {"name": "r²SCAN", "program": "dft", "known_error": "On alloys and other crystals with few anions or none in our tests, it missed measured formation enthalpies by 0.05 eV per atom and volumes by 1.5% on average. Its competing phases and elements may have used any of our builds. Put on one zero, their energies agreed within 0.13 meV per atom in nine of ten, but about one magnetic run in fifty ended in another state."}, "notes": ["A learned potential took the relaxation's first steps, and DFT finished it. No distortion of lower symmetry was looked for, except any that an order of spins or orbitals brings, so the crystal may be unstable against one.", "The hull is built from a list of measured and predicted phases of these elements, in the same method. Most of those were relaxed by a learned potential and then loosely by DFT, which in a few left the potential's cell as it was.", "In our tests the cohesive energies of 22 transition metals missed by 0.4 eV per atom on average, and a compound carries its elements' errors in proportion.", "The states at the Fermi level are averaged over about 0.1 eV.", "The formation energy is relative to hcp Sc (ferromagnetic in r²SCAN, unlike the real metal; the moments lower that metal by about 40 meV per Sc atom), ferromagnetic fcc Ni and α-Ga.", "The relaxed crystal is itself among the listed phases, one from the Materials Project."], "structure": {"cell": {"a": 9.3, "b": 4.072, "c": 6.379, "beta": 128.79}, "sites": [["Sc", "4i", 0.0566, 0, 0.3113], ["Ni", "4i", 0.343, 0, 0.3047], ["Ga", "4i", 0.3257, 0, 0.898]], "relaxed_in": "r²SCAN", "before_relaxation": {"source": "a calculated one from the Materials Project", "space_group": "C2/m", "cell": {"a": 9.318, "b": 4.082, "c": 6.374, "beta": 128.76}, "sites": [["Sc", "4i", 0.056, 0, 0.3106], ["Ni", "4i", 0.3429, 0, 0.3053], ["Ga", "4i", 0.3253, 0, 0.8974]]}}, "values": {"formation_energy_eV_per_atom": -0.626, "energy_above_hull_meV_per_atom": 54, "cohesive_energy_eV_per_atom": 4.47, "band_gap_eV": 0.0, "states_at_fermi_level_per_eV_per_atom": 0.61, "unenhanced_sommerfeld_coefficient_mJ_per_K2_per_mol_of_atoms": 1.43, "density_g_per_cm3": 6.12, "volume_Å3_per_atom": 15.69, "magnetic_order": "none", "dimensions_of_bonding": 3, "is_polar": false, "nearest_neighbours_Å": {"Ni–Ni": 2.37, "Ni–Ga": 2.4, "Sc–Ni": 2.69}, "neighbours": {"Sc": "5 Ni (1 at 2.69, 2 at 2.83 and 2 at 2.85 Å), 6 Ga at 2.91 to 2.99 Å and 4 Sc (1 at 3.17, 1 at 3.41 and 2 at 3.47 Å) [1 more Ni at 3.31 Å]", "Ni": "1 Ni at 2.37 Å, 3 Ga (2 at 2.40 and 1 at 2.50 Å) and 5 Sc (1 at 2.69, 2 at 2.83 and 2 at 2.85 Å)", "Ga": "3 Ni (2 at 2.40 and 1 at 2.50 Å), 1 Ga at 2.63 Å and 6 Sc at 2.91 to 2.99 Å"}, "lowest_mixture_of_other_formulas": [{"formula": "Sc2Ni3Ga", "space_group": "P6_3/mmc", "share_of_atoms": 0.571, "formation_energy_eV_per_atom": -0.602, "structure_is_from": "OQMD"}, {"formula": "Sc3NiGa5", "space_group": "P-62m", "share_of_atoms": 0.429, "formation_energy_eV_per_atom": -0.721, "structure_is_by_analogy": true}], "energy_above_that_mixture_meV_per_atom": 27}, "notes_on_the_results": {"notes": ["The crystal lies 54 meV per atom above another structure of this formula, one built by analogy with a form of LuNiGa, in space group Pnma. That structure has a formation energy of −0.680 eV per atom and 15.5 Å³ per atom, and is listed with 12 atoms in its primitive cell. On its own mesh of k-points, that structure's gap is zero in r²SCAN.", "No lower state came from starting with parallel or opposed spins."]}, "run_times": {"relaxation_and_ground_state": ["The learned potential PET-OMat, first guess at the structure, which DFT may not use (6 atoms): 7 s on 4 vCPUs (Intel Xeon).", "r²SCAN single point, 7 runs (6 atoms): from 4 s (360 k-points, light settings) to 34 s (360 k-points, spin-polarised, light settings) on 4 vCPUs, summing to 1.9 min.", "r²SCAN single point, 4 runs (12 atoms, 180 k-points, spin-polarised, light settings): 7 to 8 s each on 16 vCPUs (AMD EPYC), summing to 30 s.", "r²SCAN relaxation, 2 runs (6 atoms): 5 s (400 k-points, 5 steps) and 9 s (1,008 k-points, 4 steps) on 16 vCPUs (AMD EPYC).", "r²SCAN single point with band energies (6 atoms, 480 k-points, bands at 641 k-points): 22 s on 4 vCPUs (AMD EPYC 9R14).", "Together these used 21 vCPU-minutes."]}}